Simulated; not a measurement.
{"film": "Mo3Si", "face": "Mo₃Si(110)", "precursor": "Mo(N(CH3)2)4", "co_reactants": ["SiH2I2"], "about": "A calculated cycle of thermal atomic layer deposition (ALD), in growth on one face of the film itself, so it says nothing of nucleation on another material. Its values are calculated, and use a measurement only where they say so. The precursor and the process may never have been tried, and volatility wasn't calculated. * marks an adsorbed species, (g) a gas and (s) a solid. Formulas show which atoms are joined, and no multiple bonds.", "caveat": "In rev-vdW-DF2's tests of this slab with Cl, CO and an adatom, a finer k-mesh than the energies' moved an energy of adsorption by up to 0.008 eV (0.5%), a wider cell (where the site was the same) by 0.005 eV (0.3%), and more held layers by 0.05 eV (3.1%), where the percentages are of those energies' mean size.", "series": ["Thermal ALD on Mo₃Si(110) with SiH2I2, in which the metal's precursor changes", "Thermal ALD on Mo₃Si(110) from Mo(N(CH3)2)4, in which the co-reactant changes", "Thermal ALD from Mo(N(CH3)2)4 and SiH2I2, in which the film or its face changes"], "conditions": "Mo(N(CH3)2)4 at 10 Pa for 2 s, then SiH2I2 at 100 Pa for 10 s, each followed by 5 s in vacuum.", "method": {"slab": "The slab was cut from the crystal at rev-vdW-DF2's lattice (a = 4.891 Å), and is 6.7 Å thick, with its lowest 44% of atoms held and Si outermost. In rev-vdW-DF2 it had the lowest surface energy of 15 endings of 5 low-index faces that aren't polar, each in its smallest cell, at chemical potentials midway between those of the film's equilibria with its two neighbouring solids.", "dft": "Plane-wave PAW DFT in our DFT code. Each adsorbed fragment and each step was calculated alone on a slab about 11 to 14 Å wide. Learned potentials proposed poses and paths, and rev-vdW-DF2 gave the structures and the adsorbates' harmonic vibrations. r²SCAN+rVV10, optB88-vdW and RPBE are single points on those. optB88-vdW is close kin to rev-vdW-DF2, so their agreement shows little. RPBE has no dispersion, and can leave a molecule unbound on those structures, which acts as a false barrier to its landing, so its kinetics means little for bulky precursors.", "network": "The steps were listed by rule: the loss of each ligand, the scissions of small fragments, chosen transfers of H and of ligands, and the ways to volatile products. A step outside that list may be faster. A metal complex or silane that any of our cycles doses is taken only in the pose in which it lands, even where a step makes it on the face. Some have a form that is lower by 0.2 to about 2 eV, so such a step can be far too slow. A larger ligand breaks down only by the one or two routes that a rough search with the learned potential PET-MAD found easiest, and takes H in one order. That choice matters: for one Ru precursor, adding other cycles' carbon fragments cut the growth 7 to 600 times, and the precursor's own deposition thousands of times.", "rates": "Harmonic transition-state theory, on the adsorbates' own modes less a saddle's lowest, with those under 50 cm⁻¹ raised to that, and ideal gases with their full entropy. There's no tunnelling, and equivalent paths count once. Diffusion and a molecule's landing in its adsorbed state are assumed to have no barrier. An atom joins or leaves a solid, with no barrier, as a bare adatom. On a flat face a lone one usually lies well above the solid, so the last ligand may leave more easily at a real step or island. A metal atom can also do so with one of the face's O, as at a kink, and in a further run with one halogen. Either can give etching, which may or may not be real. Where DFT's layers of a compound film's own elements, or of Al or Zn, gather into islands, atoms also pass straight between those and the solids, which can speed etching as well as growth, though a step's values are a lone adatom's. Other atoms first have to leave theirs.", "simulation": "Our own mean-field rate equations, with 15 sites a nm² and nothing fitted to measurements, ran from the clean face for up to 100 cycles. Residues can go on building up for thousands, so even a growth that isn't marked as still changing may later fall, or stop. By-products never return, one with a metal, Si or B but no C or H leaves no faster than its vapour pressure in that functional allows (where it isn't also a reactant, and the calculated solids and 100 Pa of O2 can make it up; RPBE's is often many powers of ten above the others', and can give false etching), and the face keeps its structure. In a cycle, residues stay on top and block the face, and a solid that their chemical potentials favour is only noted. The precursor was also run by itself, on the steps that all its cycles on this face share, and once more with its metal's carbides, nitrides, oxides and phosphides free to grow and one atomic layer of the film within reach. Any carbon of its own can also become graphite, with no barrier, in a third such run, and in no other. In those three its own O, and its N except on a nitride, are crowded as its other fragments are. No other solid has a surface of its own, so the model can miss the growth of an oxide that ends a real window. The cycles ended sooner only where they repeated exactly, or were very slow to integrate. Any others are marked as still changing if their deposit varied by over 5% plus 0.005 atoms a nm² in the last 30, unless they swing. A swing's mean can depend on the time steps. The metal and each calculated compound of the film's two elements can grow, with no barrier to nucleation or to mixing, though a bare metal atom reaches a compound only through its pure solid, and one atomic layer of the earlier film can react in each cycle, or in the whole of a reactant's run by itself. Many windows rest on that depth. Si or B that nothing takes up stays adsorbed, so its dose limits itself by assumption. Bare foreign adatoms that are under 1e-20 a site name no solid, unless the face also holds islands of them, or bare carbon chains.", "crowding": "A fragment's binding weakens as in DFT's layers of it, or of one with the same two or more atoms other than H, and steeply beyond the densest, which a small cell can make too sharp for a large ligand. Any other, and NH3, is raised by the layer's spreading pressure times its van der Waals footprint, and if it's volatile by at most its binding. Any attraction in DFT's layers is left out, unless single atoms gather into islands. A gas with a calculated vapour pressure counts as volatile above 1e-4 Pa, a sharp switch that can itself start or stop the growth. Only this cycle's own layers lend their curves, so another cycle on this face may crowd the same fragment differently. A molecule that may lie on top of the layer takes almost no room, so one that evaporates slowly can pile up past a layer. A metal complex's saddle is raised as its reactants are, and any other by the mean of its two sides. There are no hydrogen bonds between unlike species, so NH3 and H2O are hindered too much. In 5678 of our rev-vdW-DF2 calculations of a fragment or a saddle in a layer of another, made after this rule was chosen, the mean rise was 0.52 eV, and 0.80 eV by this rule, whose mean error was 0.50 eV (77% of the rises' mean size). 40% of those layers were of O, CO, Cl or F, and 75% on pure metals. A full layer can jam, since a step's products need their whole size in it, which can give a false lack of growth. Growth can be very sensitive to those sizes: making one residue 7% smaller cut one cycle's a hundredfold, and giving fragments that differ only in H their own sizes, in place of one, moved some onsets by over 200 K, in several functionals alike. The model also assumes that H crowds only H, that bare metal atoms crowd only each other, that a co-reactant's own O, N, halogen, Si, B, Al or Zn species crowd only each other (but for O beside a halide or oxide precursor), and that all the rest crowd each other. In DFT's layers those groups do crowd each other. The assumption stands in for a real layer's defects and for reactions on top of it, so the groups' amounts can add up to more than a real face holds. One further run has a single group. Where a layer was calculated in two cells, and its lone fragment binds more strongly in the wider one than in the narrower, that gain is left out, as is any smaller repulsion."}, "checks_against_measurements": ["This model missed our pass mark against published processes (70% of each outcome right, and temperatures within 50 K, better than guessing their median and 75% in order). So did an earlier version, whose cases guided its changes. It ran at its own doses, on flat faces, and is fitted to no case, but wasn't built blind to any. Growth counted, self-limited or not, at any temperature that the paper tried, unless one foreign solid stayed favoured. The figures are rev-vdW-DF2's. Its new cases are too few for a pass. Of 6 processes that grew the metal, it grew it in 3, but all of those are just old cases with one more dose. In 6 that grew an oxide or a nitride, it grew no metal, but nothing else either. For 7 precursors, its temperatures of decomposition were a mean 219 K from the published ones (42% of the absolute temperature; +162 K with its sign), or 120 K (23%; +40 K) if their carbon can become graphite, against 85 K for guessing their median. Many of the published ones are only upper bounds, and one is disputed. On the old cases, which are no test of the changes, it grew the metal in 19 of the 24 that did (RPBE in 4, and rev-vdW-DF2 in 2 if every adsorbate crowds every other), and wrongly in 3 of the 11 that didn't. It was off by 78 K (16%; +58 K) in 18 lowest reported temperatures of growth, against 47 K for guessing, and by 267 K (50%; +255 K) in 8 of decomposition, or 126 K (24%; +37 K) with graphite, against 86 K. Temperatures outside 50 to 650 °C count as those ends, and without graphite 9 of the 15 precursors didn't decompose below 650 °C. Most of the processes that grew the metal burn the ligands of Ru, Rh or Ir, and none confirms the model's growth from a chloride, or of a silicide or an aluminide.", "Against the tabulated enthalpies of 26 whole reactions of 12 precursors (halides, carbonyls and RuO₄), for each molecule of precursor, the mean absolute error was 1.57 eV (47% of the mean size) in rev-vdW-DF2, 1.59 (47%) in r²SCAN+rVV10, 1.94 (57%) in optB88-vdW and 1.76 (52%) in RPBE. Every one was too far uphill in every method, so the methods' spread doesn't show this error. VASP repeated three of them in all but RPBE, and was a further 0.05 to 0.36 eV uphill (2% to 13% of the error). In rev-vdW-DF2, 93 differences between them of over 0.3 eV (5.1 on average) were 15% off, and 95% had the right sign. So rev-vdW-DF2 missed our pass mark (0.5 eV and 15%). For 3 that burn two precursors' ligands, the mean absolute error was 5.53 eV (8.9% of the mean size) in rev-vdW-DF2, 4.46 (7.1%) in r²SCAN+rVV10, 5.67 (9.1%) in optB88-vdW and 4.88 (7.8%) in RPBE. So rev-vdW-DF2 missed our pass mark (the same).", "Against 15 barriers of small molecules on Ru, Rh, Ir and NiAl, derived from measurements (three are those of functionals that match molecular beams, one of them RPBE), the mean absolute error was 0.41 eV (46% of the mean size) in rev-vdW-DF2, 0.50 (55%) in r²SCAN+rVV10, 0.35 (39%) in optB88-vdW and 0.16 (18%) in RPBE. On average rev-vdW-DF2 put the 7 from the gas 0.56 eV (77%) too low, the 5 splittings on the surface 0.29 eV (31%) too low and the 3 recombinations 0.28 eV (22%) too high. In rev-vdW-DF2, 29 differences between them of over 0.2 eV (0.87 on average) were 58% off, and 86% had the right sign. So rev-vdW-DF2 missed our pass mark (0.2 eV and 25%, with differences under 50% off and 85% right in sign). RPBE met it. Trends between faces are barely tested. No measured case had a halogen, a precursor or a large ligand, or was on Mo or a silicide.", "Against 9 binding energies of H, O and small molecules on Ru, Rh and Ir, derived from measurements, the mean absolute error was 0.33 eV (29% of the mean size) in rev-vdW-DF2, 0.49 (43%) in r²SCAN+rVV10, 0.33 (29%) in optB88-vdW and 0.29 (25%) in RPBE. In rev-vdW-DF2, all of them were too strong. RPBE's error is mostly that of NH₃ and two alkanes, which it binds too weakly or not at all. In rev-vdW-DF2, 7 differences between them of over 0.2 eV (0.61 on average) were 25% off, and 100% had the right sign. So rev-vdW-DF2 missed our pass mark (0.2 eV and 25%, with differences under 50% off and 85% right in sign). Trends between faces are barely tested. No measured case had a halogen, a precursor or a large ligand, or was on Mo or a compound."], "this_network": {"fragments": 76, "steps": {"with a saddle": 112, "with no saddle on their lowest proposed path": 2, "with an estimated top": 4, "dropped, since a fragment of theirs falls apart by itself": 1}, "layers": 17}, "how_steps_are_given": "Each functional's list is the reaction energy and the barrier (electronic, in eV), and log10 of the rate constant per second at 200, 300 and 400 °C. All are for the bare face, and count from reactants that lie apart, so crowding changes them. A rate is the constant times each reactant's coverage, and a landing's is for one site at its dose's pressure. The bonds and the prefactor are rev-vdW-DF2's, and the prefactor goes with the electronic barrier at 300 °C. The lists of fastest steps rank only scissions, chosen transfers and desorption, and not additions or most other reverse steps, which may be faster.", "cycle": {"simulation": "rev-vdW-DF2's at 375 °C", "outcome": "growth, off the film's composition, with solid C favoured; the deposit rises steeply with a longer dose of Mo(N(CH3)2)4, to several layers; the precursor by itself deposits more if its residues can form Mo2C", "its last cycle's balance for each Mo atom, to two figures, without traces but with side reactions, which an endless supply of gas can make huge": "Mo(N(CH3)2)4(g) + 300 SiH2I2(g) → MoSi2(s) + 1.9 SiI4(g) + 4 CH3NCH2(g) + 300 SiI2(g) + 300 H2(g) + 0.061 I2(g)", "route": "One closed route along that cycle's net flows, for one unit of MoSi2. Others run beside it, so its net reaction needn't be the balance.", "net": {"reaction": "Mo(N(CH3)2)4(g) + 4 SiH2I2(g) → MoSi2(s) + 2 SiI4(g) + 4 CH3NCH2(g) + 6 H2(g)", "electronic energy, and free energy at 200, 300 and 400 °C with each gas at 1 bar, in eV": {"rev-vdW-DF2": [1.42, -3.42, -4.26, -5.12], "r²SCAN+rVV10": [1.99, -2.86, -3.7, -4.56], "optB88-vdW": [1.98, -2.87, -3.71, -4.57], "RPBE": [1.2, -3.64, -4.48, -5.34]}, "agreement": "The functionals agree on the sign at 300 °C, where they differ by up to 0.78 eV, or 19% of its mean size.", "by_other_methods": {"about": "Enthalpy at 298 K, partly from measurement. The gases and the solid's free atoms are in each method, in Gaussians, with rev-vdW-DF2's vibrations. The atoms condense by their elements' measured enthalpies of sublimation (CRC Handbook, 2000), and a compound forms from its elements in rev-vdW-DF2. It has no spin–orbit coupling, whose lowering of a heavy atom would put deposition further downhill. No rate or simulation uses it. Against the tabulated enthalpies of 12 reductions of gaseous halides and oxides by H₂, the mean absolute error was 0.46 eV (20% of the mean size) in ωB97M-V, 0.55 (23%) in ωB97M(2) and 0.35 (15%) in CCSD(T). So ωB97M-V missed our pass mark (0.5 eV and 15%). On the 26 reactions by which the slabs' methods were checked, the mean absolute error was 0.72 eV (21% of the mean size) in ωB97M-V, 0.85 (25%) in ωB97M(2) and 0.32 (9.4%) in CCSD(T). On the 3 that burn ligands, the mean absolute error was 1.68 eV (2.7% of the mean size) in ωB97M-V, 1.68 (2.7%) in ωB97M(2) and 0.32 (2.1%) in CCSD(T) (on the 1 that gave a value). No scored case had Rh or Ir.", "enthalpy_at_25_°C_eV": {"CCSD(T)": 0.03, "ωB97M-V": 0.29, "ωB97M(2)": 0.57}}}, "doses": [{"dose": "Mo(N(CH3)2)4", "sum": "Mo(N(CH3)2)4(g) + 2 Si* → MoSi2(s) + 4 CH3NCH2(g) + 2 H2(g)", "steps": [{"step": "Mo(N(CH3)2)4(g) → Mo(N(CH3)2)4*", "rev-vdW-DF2": [-1.25, 0.0, 3.7, 3.6, 3.6], "r²SCAN+rVV10": [-1.39, 0.0, 3.7, 3.6, 3.6], "optB88-vdW": [-1.39, 0.0, 3.7, 3.6, 3.6], "RPBE": [-0.08, 0.0, -1.2, -1.0, -0.9]}, {"step": "Mo(N(CH3)2)4* → Mo(CH3NCH2)(N(CH3)2)3* + H*", "rev-vdW-DF2": [-1.82, 0.0, 13.0, 13.1, 13.1], "r²SCAN+rVV10": [-1.84, 0.0, 13.0, 13.1, 12.3], "optB88-vdW": [-1.57, 0.0, 12.7, 11.8, 11.3], "RPBE": [0.13, 1.44, -6.3, -3.8, -2.0], "bonds_at_the_saddle": "C–H 1.47 Å", "log10_prefactor": 13.1}, {"step": "Mo(CH3NCH2)(N(CH3)2)3* → Mo(N(CH3)2)3* + CH3NCH2*", "rev-vdW-DF2": [-1.02, 0.27, 9.9, 10.5, 10.9], "r²SCAN+rVV10": [-0.93, 0.32, 9.4, 10.1, 10.5], "optB88-vdW": [-1.07, 0.23, 10.4, 10.9, 11.2], "RPBE": [-1.14, 0.06, 12.1, 12.3, 12.4], "bonds_at_the_saddle": "Mo–C 3.26 Å", "log10_prefactor": 12.9}, {"step": "Mo(N(CH3)2)3* → Mo(N(CH3)2)2* + N(CH3)2*", "rev-vdW-DF2": [-0.46, 0.42, 8.9, 9.7, 10.2], "r²SCAN+rVV10": [-0.5, 0.33, 9.8, 10.5, 10.9], "optB88-vdW": [-0.3, 0.5, 8.0, 9.0, 9.6], "RPBE": [-0.39, 0.3, 10.1, 10.7, 11.1], "bonds_at_the_saddle": "Mo–N 3.03 Å", "log10_prefactor": 13.3}, {"step": "Mo(N(CH3)2)2* → Mo(N(CH3)2)* + N(CH3)2*", "rev-vdW-DF2": [0.33, 0.72, 7.1, 8.4, 9.4], "r²SCAN+rVV10": [0.38, 0.77, 6.5, 7.9, 8.9], "optB88-vdW": [0.34, 0.66, 7.8, 9.0, 9.8], "RPBE": [0.28, 0.3, 10.1, 10.7, 11.2], "bonds_at_the_saddle": "Mo–N 3.13 Å", "log10_prefactor": 14.7}, {"step": "Mo(N(CH3)2)* → Mo(CH3NCH2)* + H*", "rev-vdW-DF2": [0.37, 0.87, 6.3, 7.6, 8.6], "r²SCAN+rVV10": [0.39, 0.9, 5.9, 7.3, 8.3], "optB88-vdW": [0.46, 0.92, 5.7, 7.2, 8.2], "RPBE": [0.49, 0.63, 8.6, 9.4, 9.9], "bonds_at_the_saddle": "C–H 1.70 Å", "log10_prefactor": 15.3}, {"step": "Mo(CH3NCH2)* → Mo* + CH3NCH2*", "rev-vdW-DF2": [0.45, 1.09, 1.5, 3.4, 4.8], "r²SCAN+rVV10": [0.52, 1.17, 0.5, 2.7, 4.2], "optB88-vdW": [0.45, 1.05, 1.8, 3.7, 5.1], "RPBE": [0.58, 1.16, 0.6, 2.8, 4.2], "bonds_at_the_saddle": "Mo–N 2.86 Å", "log10_prefactor": 13.0}, {"step": "N(CH3)2* → CH3NCH2* + H*", "times": "2", "rev-vdW-DF2": [0.37, 0.94, 4.1, 5.6, 6.6], "r²SCAN+rVV10": [0.41, 1.01, 3.3, 5.0, 6.1], "optB88-vdW": [0.44, 1.02, 3.2, 4.9, 6.1], "RPBE": [0.55, 1.06, 2.8, 4.6, 5.8], "bonds_at_the_saddle": "C–H 1.56 Å", "log10_prefactor": 13.9}, {"step": "CH3NCH2* → CH3NCH2(g)", "times": "4", "rev-vdW-DF2": [1.68, 1.68, 1.1, 4.0, 6.1], "r²SCAN+rVV10": [1.74, 1.74, 0.4, 3.5, 5.6], "optB88-vdW": [1.66, 1.66, 1.2, 4.1, 6.2], "RPBE": [0.68, 0.68, 11.7, 12.8, 13.1], "log10_prefactor": 18.8}, {"step": "2 H* → H2*", "times": "2", "rev-vdW-DF2": [-0.2, 0.04, 13.0, 13.1, 13.1], "r²SCAN+rVV10": [-0.16, 0.1, 13.0, 13.1, 13.1], "optB88-vdW": [-0.27, 0.0, 13.0, 13.1, 13.1], "RPBE": [-0.3, 0.0, 13.0, 13.1, 13.1], "bonds_at_the_saddle": "H–H 1.39 Å", "log10_prefactor": 13.4}, {"step": "H2* → H2(g)", "times": "2", "rev-vdW-DF2": [0.38, 0.38, 11.6, 12.2, 12.5], "r²SCAN+rVV10": [0.45, 0.45, 10.9, 11.5, 12.0], "optB88-vdW": [0.32, 0.32, 12.2, 12.6, 12.9], "RPBE": [0.16, 0.16, 13.0, 13.1, 13.1], "log10_prefactor": 15.5}, {"step": "Mo* → Mo(s)", "reaction_energy_eV": {"rev-vdW-DF2": -1.19, "r²SCAN+rVV10": -1.27, "optB88-vdW": -1.19, "RPBE": -1.09}}, {"step": "1/2 Mo(s) + Si* → 1/2 MoSi2(s)", "times": "2", "reaction_energy_eV": {"rev-vdW-DF2": -0.33, "r²SCAN+rVV10": -0.4, "optB88-vdW": -0.3, "RPBE": -0.4}}]}, {"dose": "SiH2I2", "sum": "4 SiH2I2(g) → 2 SiI4(g) + 4 H2(g) + 2 Si*", "steps": [{"step": "SiH2I2(g) → SiH2I2*", "times": "4", "rev-vdW-DF2": [-1.87, 0.0, 4.7, 4.6, 4.6], "r²SCAN+rVV10": [-1.96, 0.0, 4.7, 4.6, 4.6], "optB88-vdW": [-1.75, 0.0, 4.7, 4.6, 4.6], "RPBE": [-0.91, 0.0, 4.7, 4.6, 4.6]}, {"step": "SiH2I2* → SiHI2* + H*, with no saddle by assumption", "times": "4", "note": "Many starts of SiH2I2* fell apart as they relaxed on the learned potential PET-MAD, so the simulation lets it split and rejoin with no saddle, beside any path that has one. DFT didn't test that.", "reaction_energy_eV": {"rev-vdW-DF2": -0.21, "r²SCAN+rVV10": -0.08, "optB88-vdW": -0.24, "RPBE": 0.09}}, {"step": "SiHI2* → SiI2* + H*", "times": "2", "rev-vdW-DF2": [0.18, 0.62, 6.8, 7.9, 8.6], "r²SCAN+rVV10": [0.27, 0.54, 7.6, 8.6, 9.2], "optB88-vdW": [0.28, 0.69, 6.1, 7.3, 8.1], "RPBE": [0.33, 0.47, 8.4, 9.2, 9.8], "bonds_at_the_saddle": "Si–H 1.85 Å", "log10_prefactor": 13.4}, {"step": "SiHI2* → SiHI* + I*", "times": "2", "rev-vdW-DF2": [-0.04, 0.2, 10.7, 11.1, 11.3], "r²SCAN+rVV10": [-0.07, 0.22, 10.5, 10.9, 11.2], "optB88-vdW": [-0.02, 0.21, 10.6, 11.0, 11.3], "RPBE": [-0.07, 0.23, 10.4, 10.8, 11.1], "bonds_at_the_saddle": "Si–I 3.30 Å", "log10_prefactor": 12.8}, {"step": "SiHI* → SiH* + I*", "times": "2", "rev-vdW-DF2": [-0.19, 0.06, 12.1, 12.2, 12.3], "r²SCAN+rVV10": [-0.25, 0.09, 11.9, 12.0, 12.1], "optB88-vdW": [-0.15, 0.08, 12.0, 12.1, 12.2], "RPBE": [-0.19, 0.08, 12.0, 12.1, 12.2], "bonds_at_the_saddle": "Si–I 2.92 Å", "log10_prefactor": 12.8}, {"step": "SiI2* + I* → SiI3*", "times": "2", "rev-vdW-DF2": [0.14, 0.3, 9.0, 9.5, 9.9], "r²SCAN+rVV10": [0.03, 0.21, 9.9, 10.3, 10.6], "optB88-vdW": [0.1, 0.27, 9.3, 9.8, 10.2], "RPBE": [-0.05, 0.13, 10.8, 11.0, 11.2], "bonds_at_the_saddle": "Si–I 3.35 Å", "log10_prefactor": 12.2}, {"step": "SiI3* + I* → SiI4*, with no saddle by assumption", "times": "2", "note": "Many starts of SiI4* fell apart as they relaxed on the learned potential PET-MAD, so the simulation lets it split and rejoin with no saddle, beside any path that has one. DFT didn't test that.", "reaction_energy_eV": {"rev-vdW-DF2": 0.56, "r²SCAN+rVV10": 0.56, "optB88-vdW": 0.56, "RPBE": 0.63}}, {"step": "SiI4* → SiI4(g)", "times": "2", "rev-vdW-DF2": [2.56, 2.56, -9.3, -4.7, -1.6], "r²SCAN+rVV10": [2.46, 2.46, -8.3, -3.9, -0.9], "optB88-vdW": [2.56, 2.56, -9.3, -4.8, -1.6], "RPBE": [0.92, 0.92, 8.1, 9.7, 10.7], "log10_prefactor": 17.7}, {"step": "SiH* → Si* + H*", "times": "2", "rev-vdW-DF2": [0.02, 0.29, 10.3, 10.8, 11.1], "r²SCAN+rVV10": [0.04, 0.39, 9.2, 9.9, 10.3], "optB88-vdW": [0.14, 0.35, 9.6, 10.2, 10.6], "RPBE": [0.16, 0.37, 9.5, 10.1, 10.5], "bonds_at_the_saddle": "Si–H 1.86 Å", "log10_prefactor": 13.3}, {"step": "2 H* → H2*", "times": "4", "values": "as above"}, {"step": "H2* → H2(g)", "times": "4", "values": "as above"}]}]}, "competing_reactions": {"fastest_steps_of_each_reactant_and_ligand": {"Mo(N(CH3)2)4*": [{"step": "Mo(N(CH3)2)4* → Mo(CH3NCH2)(N(CH3)2)3* + H*", "values": "as above"}, {"step": "Mo(N(CH3)2)4* → Mo(N(CH3)2)3* + N(CH3)2*", "note": "Its lowest proposed path had no saddle. Any further barrier is the height of a pose on that path over the lowest one.", "rev-vdW-DF2": [-3.2, 0.24, 10.7, 11.2, 11.6], "r²SCAN+rVV10": [-3.18, 0.24, 10.7, 11.3, 11.6], "optB88-vdW": [-3.08, 0.24, 10.7, 11.2, 11.6], "RPBE": [-1.55, 0.52, 7.7, 8.7, 9.5], "log10_prefactor": 13.3}, {"step": "Mo(N(CH3)2)4* → Mo(N(CH3)2)4(g)", "rev-vdW-DF2": [1.25, 1.25, 5.4, 7.5, 8.9], "r²SCAN+rVV10": [1.39, 1.39, 3.9, 6.3, 7.9], "optB88-vdW": [1.39, 1.39, 3.9, 6.2, 7.9], "RPBE": [0.08, 0.08, 13.0, 13.1, 13.1], "log10_prefactor": 18.5}], "SiH2I2*": [{"step": "SiH2I2* → SiHI2* + H*, with no saddle by assumption", "values": "as above"}, {"step": "SiH2I2* → SiHI2* + H*", "rev-vdW-DF2": [-0.21, 0.1, 12.4, 12.6, 12.7], "r²SCAN+rVV10": [-0.08, 0.14, 12.0, 12.2, 12.4], "optB88-vdW": [-0.24, 0.1, 12.4, 12.6, 12.7], "RPBE": [0.09, 0.1, 12.1, 12.4, 12.6], "bonds_at_the_saddle": "Si–H 2.18 Å", "log10_prefactor": 13.5}, {"step": "SiH2I2* → SiH2I* + I*", "rev-vdW-DF2": [-0.24, 0.15, 11.1, 11.3, 11.5], "r²SCAN+rVV10": [-0.08, 0.14, 11.2, 11.4, 11.6], "optB88-vdW": [-0.37, 0.16, 10.9, 11.2, 11.4], "RPBE": [-0.06, 0.19, 10.6, 11.0, 11.2], "bonds_at_the_saddle": "Si–I 2.93 Å", "log10_prefactor": 12.6}, {"step": "SiH2I2* → SiH2I2(g)", "rev-vdW-DF2": [1.87, 1.87, -2.1, 1.3, 3.6], "r²SCAN+rVV10": [1.96, 1.96, -3.1, 0.4, 2.9], "optB88-vdW": [1.75, 1.75, -0.8, 2.4, 4.5], "RPBE": [0.91, 0.91, 8.2, 9.8, 10.8], "log10_prefactor": 17.7}], "N(CH3)2*": [{"step": "N(CH3)2* → CH3NCH2* + H*", "values": "as above"}]}, "the_precursor_alone": {"about": "One dose and purge of the precursor on the clean face at 400 °C, in rev-vdW-DF2's simulation.", "gases_given_off_less_taken_up_per_nm2": {"CH3NCH2(g)": 99, "H2(g)": 81, "Mo(N(CH3)2)4(g)": -28, "HCN(g)": 12, "N2(g)": 0.17}, "left_on_each_nm2": {"C2*": 6.5, "C*": 0.072}, "one_of_its_routes": "Mo(N(CH3)2)4(g) → Mo(s) + 4 CH3NCH2(g) + 2 H2(g)", "steps": [{"step": "Mo(N(CH3)2)4(g) → Mo(N(CH3)2)4*", "values": "as above"}, {"step": "Mo(N(CH3)2)4* → Mo(CH3NCH2)(N(CH3)2)3* + H*", "values": "as above"}, {"step": "Mo(CH3NCH2)(N(CH3)2)3* → Mo(N(CH3)2)3* + CH3NCH2*", "values": "as above"}, {"step": "Mo(N(CH3)2)3* → Mo(N(CH3)2)2* + N(CH3)2*", "values": "as above"}, {"step": "Mo(N(CH3)2)2* → Mo(N(CH3)2)* + N(CH3)2*", "values": "as above"}, {"step": "Mo(N(CH3)2)* → Mo(CH3NCH2)* + H*", "values": "as above"}, {"step": "Mo(CH3NCH2)* → Mo* + CH3NCH2*", "values": "as above"}, {"step": "N(CH3)2* → CH3NCH2* + H*", "times": "2", "values": "as above"}, {"step": "CH3NCH2* → CH3NCH2(g)", "times": "4", "values": "as above"}, {"step": "2 H* → H2*", "times": "2", "values": "as above"}, {"step": "H2* → H2(g)", "times": "2", "values": "as above"}, {"step": "Mo* → Mo(s)", "values": "as above"}]}, "by_thermodynamics": {"about": "Each reactant's most favourable overall reaction by itself or with the film, whatever its rate, among the calculated solids and this network's gases, by rev-vdW-DF2's free energy at 300 °C.", "Mo(N(CH3)2)4": {"reaction": "15/2 Mo3Si(s) + Mo(N(CH3)2)4(g) → 3/2 Mo5Si3(s) + Si3N4(s) + 8 Mo2C(s) + 12 H2(g)", "electronic energy, and free energy at 200, 300 and 400 °C with each gas at 1 bar, in eV": {"rev-vdW-DF2": [-5.75, -14.14, -15.34, -16.57], "r²SCAN+rVV10": [-4.56, -12.96, -14.15, -15.38], "optB88-vdW": [-6.26, -14.66, -15.85, -17.08], "RPBE": [-2.05, -10.44, -11.64, -12.87]}, "agreement": "The functionals agree on the sign at 300 °C, where they differ by up to 4.21 eV, or 30% of its mean size."}, "SiH2I2": {"reaction": "2 Mo3Si(s) + SiH2I2(g) → Mo5Si3(s) + MoI2(s) + H2(g)", "electronic energy, and free energy at 200, 300 and 400 °C with each gas at 1 bar, in eV": {"rev-vdW-DF2": [-1.28, -0.95, -0.88, -0.82], "r²SCAN+rVV10": [-1.36, -1.03, -0.96, -0.9], "optB88-vdW": [-1.31, -0.98, -0.91, -0.85], "RPBE": [-0.46, -0.13, -0.06, 0.0]}, "agreement": "The functionals agree on the sign at 300 °C, where they differ by up to 0.90 eV, or 128% of its mean size."}}, "decomposition_in_the_gas": {"method": "Single points in Gaussian bases in our DFT code, on PBE0-D3(BJ) structures, for the single steps that a search with the learned potential OrbMol-v2 found likeliest. Saddles have transition-state theory's rates, and bonds that break without one a ceiling, from rejoining at every collision. The rates are for 10 Pa of the vapour in 100 Pa of N2, and are forward ones alone, so less is lost where the products rejoin. Surfaces, chains and routes of several steps aren't counted, and can be far faster. Against 5 measured rates of silanes' and aluminium alkyls' eliminations at high pressure, the rates were off by a mean factor of 18.1 in ωB97M-V, 19.8 in PBE0-D3(BJ) and 86.0 in r²SCAN-D4. As free-energy barriers, in ωB97M-V, 8 differences between them of over 0.2 eV (0.68 on average) were 29% off, and 100% had the right sign. So ωB97M-V missed our pass mark (tenfold, with differences under 50% off and 85% right in sign). No transition metal's rate was checked, nor the slowing at low pressure. These rates aren't in the simulation.", "Mo(N(CH3)2)4": {"fastest_at_400_°C": "Mo(N(CH3)2)4 → Mo(N(CH3)2)3(CH3N) + CH3", "log10 of a ceiling on the calculated channels' forward rate per second at 200, 300 and 400 °C": {"ωB97M-V": [-1.0, 2.5, 5.1], "PBE0-D3(BJ)": [0.7, 4.1, 6.2], "r²SCAN-D4": [4.8, 6.6, 6.8], "ωB97M(2)": [0.7, 4.1, 6.2]}}, "SiH2I2": {"fastest_at_400_°C": "SiH2I2 → SiHI + HI", "log10 of the calculated channels' forward rate per second at 200, 300 and 400 °C": {"ωB97M-V": [-13.2, -8.7, -5.7], "PBE0-D3(BJ)": [-14.2, -9.5, -6.2], "r²SCAN-D4": [-14.1, -9.3, -6.1], "ωB97M(2)": [-13.8, -9.3, -6.1], "CCSD(T)": [-13.5, -9.0, -5.8]}}}}, "simulated_growth": {"about": "Simulated every 25 °C. Growth is the metal's atoms a nm² in the last cycle, and counts from 0.15. It's unlimited, as in chemical vapour deposition, if it's over 30 or if a dose of the precursor by itself still deposits over a quarter as much after 200 to 1,900 s of it, on the shared steps, which lack any traps or routes that this cycle's add. That deposit may then still be changing, by tenfold or more. What one reactant deposits otherwise is named at about that share, and etching is a net loss of the metal. Such rates assume an endless supply of gas. Self-limited growth needn't be saturated, since the cycle may clear the residues that stop a reactant by itself. A window is where growth is self-limited, the metal's share of the deposit is within 9 at.% of the film's, the precursor doesn't go on depositing with its residues, and no foreign solid is named. One is named only if it's favoured at the end of every dose (in unlimited growth, of the precursor's), among the elements and the incomplete set of compounds, nearly all binary, that were calculated. The face also has to hold over one atom a nm² of each of its foreign elements, even if only in whole ligands, so a solid may be favoured within a window too. Of several, the one that gains most for each of its atoms is named, though another may be more stable. Wherever growth passed those tests as self-limited, up to five cycles were also run with the precursor's dose 100 times as long, and likewise with that of any co-reactant with Al or Zn. The precursor's part of a deposit is its metal, and that co-reactant's is all the rest. Unless that part was then under 4.5 atoms a nm², or under 7.5 times the usual growth, whole runs followed with the dose 10 and 100 times as long, and one that swings gives its mean. A rise from one length to the next is steep if each usual dose's length adds over 0.15 atoms a nm², and over a quarter of the usual growth. Growth doesn't count as self-limited where that part passes 45 atoms a nm² (80 for the precursor on a metal, with a co-reactant of Si or B, or with one of Al or Zn where the precursor alone deposits under 0.15) with or after a steep rise, even if it then levels off. Where the hundredfold dose gave under 45, but over 13.5 and over 22.5 times the usual growth, a dose 1,000 times as long was run too, which counts only if its own rise is steep. All those runs start from the clean face, which a longer dose can poison sooner, so a rise can be missed. The amounts are given up to 400 °C, and not for the further runs. All four functionals put every checked deposition from a halide, a carbonyl or RuO4 too far uphill, by about half of its enthalpy's mean size, so a lack of growth, or etching, may be false even where they agree.", "doubt": "Any metal from the precursor by itself grows at this compound face's rates, though it would soon cover the face, so such growth may be false. The precursor's carbon has no sink in the model's main runs, so any that stays shuts the face, and limits the growth by assumption. A lack of deposition by the precursor alone, or a window's upper end, is therefore no sign that it's stable. In the other limit, if its carbon can also become graphite with no barrier, which may be too easy, the precursor alone first goes on depositing at 100 °C in rev-vdW-DF2. Only bare C atoms and chains become graphite, so any other fragments can jam the face, and delay that by over 100 K. Growth counts as self-limited at 275 to 300 °C in optB88-vdW, though it's unlimited at a lower temperature. Only thresholds tell the two apart, so it may still rise in step with the dose.", "rev-vdW-DF2": {"outcomes": {"50 to 100 °C": "no growth of Mo3Si, with solid Si3N4 favoured", "125 °C": "no growth of Mo3Si, with solid Si3N4 favoured; the precursor by itself deposits more if its residues can form Mo2N", "150 to 175 °C": "unlimited growth, off the film's composition, with solid Si3N4 favoured", "200 °C": "unlimited growth, off the film's composition, with solid C favoured", "225 to 275 °C": "unlimited growth, off the film's composition, with solid C favoured; the precursor by itself deposits more if its residues can form MoC", "300 to 325 °C": "unlimited growth, off the film's composition, with solid C favoured; the precursor by itself deposits more if its residues can form Mo2C", "350 to 375 °C": "growth, off the film's composition, with solid C favoured; the deposit rises steeply with a longer dose of Mo(N(CH3)2)4, to several layers; the precursor by itself deposits more if its residues can form Mo2C", "400 to 625 °C": "growth, off the film's composition, with solid C favoured; the deposit rises steeply with a longer dose of Mo(N(CH3)2)4, to several layers; the precursor by itself deposits more if its residues can form MoC", "650 °C": "unlimited growth, off the film's composition, with solid C favoured; the precursor by itself deposits more if its residues can form MoC"}, "°C": [100, 150, 200, 250, 300, 350, 400], "Mo in a cycle": [0.13, 0.36, 1.4, 1.5, 2.9, 5.5, 8.6], "Si in a cycle": [0.27, 0.73, 2.9, 3.0, 5.8, 11, 17], "Mo from the precursor alone, with no sink for its carbon": [0.11, 0.32, 0.59, 0.82, 0.97, 1.3, 1.7], "the same if its residues can form solids": [0.12, 0.37, 0.66, 3.1, 12, 38, 140], "Mo from the precursor alone, if its residues can form solids, and its carbon graphite, with no barrier": [0.19, 5.4, 92, 1300, 13000, 49000, 76000], "atoms a nm² in a cycle with longer doses of Mo(N(CH3)2)4": {"350 °C": {"times as long": [1, 10, 100], "Mo": [5.5, 30, 190], "Si": [11, 60, 380]}, "375 °C": {"times as long": [1, 10, 100], "Mo": [7.2, 38, 220], "Si": [14, 76, 440]}, "400 °C": {"times as long": [1, 10, 100], "Mo": [8.6, 44, 240], "Si": [17, 87, 490]}}, "still_changing_in_the_last_cycle": "125 and 200 to 250 °C", "earlier_cycles_that_did_grow_where_the_last_doesn't,_if_ten_or_more": {"100 °C": 46, "125 °C": 90}, "C left in broken ligands by its first dose": [5.2, 8.7, 12, 13, 12, 12, 13], "at_125_°C_where_the_cycles_give_no_growth": {"left_on_each_nm2": {"Si*": 15, "C2*": 5.2, "N*": 4.2, "SiI*": 0.12}, "most_limiting_step": "Mo(CH3NCH2)(N(CH3)2)* → Mo(N(CH3)2)* + CH3NCH2*, in the dose and purge of Mo(N(CH3)2)4. Its barrier on the bare face is 1.20 eV. Made ten times faster both ways, it raises the growth a few cycles later from 0.15 to 0.24, the most of 24 tried that pile up no residue. Over the last 20 of 200 more cycles the mean growth is 0.2 with that haste, and 0.12 without."}}, "r²SCAN+rVV10": {"outcomes": {"50 to 175 °C": "no growth of Mo3Si, with solid Si3N4 favoured", "200 °C": "unlimited growth, off the film's composition, with solid Si3N4 favoured", "225 °C": "unlimited growth, off the film's composition, with solid C favoured", "250 to 275 °C": "unlimited growth, off the film's composition, with solid C favoured; the precursor by itself deposits more if its residues can form MoC", "300 to 375 °C": "unlimited growth, off the film's composition, with solid C favoured; the precursor by itself deposits more if its residues can form Mo2C", "400 to 450 °C": "growth, off the film's composition, with solid C favoured; the deposit rises steeply with a longer dose of Mo(N(CH3)2)4, to several layers; the precursor by itself deposits more if its residues can form Mo2C", "475 to 575 °C": "growth, off the film's composition, with solid C favoured; the deposit rises steeply with a longer dose of Mo(N(CH3)2)4, to several layers; the precursor by itself deposits more if its residues can form MoC", "600 to 650 °C": "unlimited growth, off the film's composition, with solid C favoured; the precursor by itself deposits more if its residues can form MoC"}, "°C": [100, 150, 200, 250, 300, 350, 400], "Mo in a cycle": [0.047, 0.062, 0.51, 1.1, 2.3, 1.8, 2.2], "Si in a cycle": [0.093, 0.12, 1.0, 2.2, 4.5, 3.5, 4.4], "Mo from the precursor alone, with no sink for its carbon": [0.025, 0.061, 0.41, 0.51, 1.2, 0.71, 0.5], "the same if its residues can form solids": [0.026, 0.078, 0.41, 1.0, 3.9, 15, 30], "Mo from the precursor alone, if its residues can form solids, and its carbon graphite, with no barrier": [0.059, 0.014, 34, 490, 5200, 36000, 100000], "atoms a nm² in a cycle with longer doses of Mo(N(CH3)2)4": {"400 °C": {"times as long": [1, 10, 100], "Mo": [2.2, 11, 60], "Si": [4.4, 22, 120]}}, "still_changing_in_the_last_cycle": "125 to 250 and 300 to 325 °C", "earlier_cycles_that_did_grow_where_the_last_doesn't,_if_ten_or_more": {"125 °C": 13, "150 °C": 12, "175 °C": 65}, "C left in broken ligands by its first dose": [4.7, 8.5, 9.0, 13, 14, 13, 12], "at_175_°C_where_the_cycles_give_no_growth": {"left_on_each_nm2": {"Si*": 11, "C2*": 5.5, "N*": 4.0, "SiI*": 1.4}, "most_limiting_step": "Mo(CH3NCH2)(N(CH3)2)* → Mo(N(CH3)2)* + CH3NCH2*, in the dose and purge of Mo(N(CH3)2)4. Its barrier on the bare face is 1.23 eV. Made ten times faster both ways, it raises the growth a few cycles later from 0.12 to 0.25, the most of 25 tried that pile up no residue. Over the last 20 of 200 more cycles the mean growth is 0.12 with that haste, and 0.059 without."}}, "optB88-vdW": {"outcomes": {"50 °C": "no growth of Mo3Si, with solid SiC favoured", "75 to 125 °C": "no growth of Mo3Si, with solid Si3N4 favoured", "150 to 175 °C": "unlimited growth, off the film's composition, with solid Si3N4 favoured", "200 °C": "unlimited growth, off the film's composition, with solid C favoured", "225 °C": "unlimited growth, off the film's composition, with solid C favoured; the precursor by itself deposits more if its residues can form MoC", "250 °C": "growth, off the film's composition, with solid C favoured; the deposit rises steeply with a longer dose of Mo(N(CH3)2)4, to several layers; the precursor by itself deposits more if its residues can form MoC", "275 to 300 °C": "self-limited growth, off the film's composition, with solid C favoured; the precursor by itself deposits more if its residues can form Mo2C", "325 to 400 °C": "growth, off the film's composition, with solid C favoured; the deposit rises steeply with a longer dose of Mo(N(CH3)2)4, to several layers; the precursor by itself deposits more if its residues can form Mo2C", "425 °C": "growth, off the film's composition, with solid C favoured; the deposit rises steeply with a longer dose of Mo(N(CH3)2)4, to several layers; the precursor by itself deposits more if its residues can form MoC", "450 to 625 °C": "unlimited growth, off the film's composition, with solid C favoured; the precursor by itself deposits more if its residues can form MoC", "650 °C": "unlimited growth, off the film's composition, with solid C favoured; a dose converts or removes nearly all of the main solid within reach, so the amounts may depend on that assumed depth; the precursor by itself deposits more if its residues can form MoC"}, "°C": [100, 150, 200, 250, 300, 350, 400], "Mo in a cycle": [0.079, 0.2, 4.1, 6.0, 9.6, 10, 11], "Si in a cycle": [0.16, 0.41, 8.2, 12, 19, 21, 23], "Mo from the precursor alone, with no sink for its carbon": [0.085, 0.082, 1.3, 1.2, 0.95, 1.2, 1.9], "the same if its residues can form solids": [0.087, 0.1, 1.4, 2.0, 7.5, 23, 78], "Mo from the precursor alone, if its residues can form solids, and its carbon graphite, with no barrier": [0.23, 8.9, 160, 1500, 7600, 33000, 120000], "atoms a nm² in a cycle with longer doses of Mo(N(CH3)2)4": {"250 °C": {"times as long": [1, 10, 100], "Mo": [6.0, 22, 130], "Si": [12, 43, 270]}, "275 °C": {"times as long": [1, 10, 100], "Mo": [8.6, 23, 120], "Si": [17, 46, 240]}, "300 °C": {"times as long": [1, 10, 100], "Mo": [9.6, 28, 120], "Si": [19, 55, 240]}, "325 °C": {"times as long": [1, 10, 100], "Mo": [10, 34, 130], "Si": [21, 67, 260]}, "350 °C": {"times as long": [1, 10, 100], "Mo": [10, 36, 140], "Si": [21, 72, 290]}, "375 °C": {"times as long": [1, 10, 100], "Mo": [11, 37, 170], "Si": [22, 74, 350]}, "400 °C": {"times as long": [1, 10, 100], "Mo": [11, 40, 220], "Si": [23, 79, 430]}}, "still_changing_in_the_last_cycle": "100 to 150 and 200 °C", "earlier_cycles_that_did_grow_where_the_last_doesn't,_if_ten_or_more": {"100 °C": 29, "125 °C": 13}, "C left in broken ligands by its first dose": [4.8, 8.2, 10, 15, 14, 14, 14], "at_125_°C_where_the_cycles_give_no_growth": {"left_on_each_nm2": {"Si*": 14, "C2*": 5.6, "N*": 4.0, "SiI*": 0.31}, "most_limiting_step": "Mo(CH3NCH2)(N(CH3)2)* → Mo(N(CH3)2)* + CH3NCH2*, in the dose and purge of Mo(N(CH3)2)4. Its barrier on the bare face is 1.17 eV. Made ten times faster both ways, it raises the growth a few cycles later from 0.03 to 0.074, the most of 27 tried that pile up no residue. Over the last 20 of 200 more cycles the mean growth is 0.042 with that haste, and 0.014 without."}}, "RPBE": {"outcomes": {"50 to 650 °C": "no growth of Mo3Si"}, "°C": [100, 150, 200, 250, 300, 350, 400], "Mo in a cycle": [0, 0, 0, 0, 0, 0, 0], "Si in a cycle": [0, 0, 0, 0, 0, 0, 0], "Mo from the precursor alone, with no sink for its carbon": [0, 0, 0, 0, 0, 0, 0], "Mo from the precursor alone, if its residues can form solids, and its carbon graphite, with no barrier": [0, 0, 0, 0, 0, 0, 0], "C left in broken ligands by its first dose": [0, 0, 0, 0, 0, 0, 0], "at_400_°C_where_the_cycles_give_no_growth": {"left_on_each_nm2": {"Si*": 9.2}, "most_limiting_step": "Mo(N(CH3)2)4* → Mo(N(CH3)2)3* + N(CH3)2*, in the dose and purge of Mo(N(CH3)2)4. Its barrier on the bare face is 0.52 eV. Made ten times faster both ways, it raises the growth a few cycles later from 0.00078 to 0.0078, the most of 25 tried that pile up no residue. Over the last 20 of 200 more cycles the mean growth is 0.0078 with that haste, and 0.00078 without."}}, "rev-vdW-DF2, if every adsorbate crowds every other": {"50 °C": "no growth of Mo3Si, with solid C favoured", "75 °C": "no growth of Mo3Si, with solid Si3N4 favoured", "100 °C": "no growth of Mo3Si", "125 °C": "no growth of Mo3Si, with solid Si3N4 favoured; the precursor by itself deposits more if its residues can form MoN", "150 °C": "no growth of Mo3Si, with solid Si3N4 favoured; the precursor by itself deposits more if its residues can form Mo2N", "175 to 200 °C": "no growth of Mo3Si, with solid Si3N4 favoured", "225 to 275 °C": "no growth of Mo3Si; the precursor by itself deposits more if its residues can form MoC", "300 to 400 °C": "no growth of Mo3Si; the precursor by itself deposits more if its residues can form Mo2C", "425 °C": "no growth of Mo3Si; the precursor by itself deposits more if its residues can form MoC", "450 °C": "the equations couldn't be integrated", "475 to 650 °C": "no growth of Mo3Si; the precursor by itself deposits more if its residues can form MoC"}, "rev-vdW-DF2, if a metal atom can join or leave the film with one halogen, as at a kink": {"50 to 100 °C": "no growth of Mo3Si, with solid Si3N4 favoured", "125 °C": "no growth of Mo3Si, with solid Si3N4 favoured; the precursor by itself deposits more if its residues can form Mo2N", "150 to 175 °C": "unlimited growth, off the film's composition, with solid Si3N4 favoured", "200 °C": "unlimited growth, off the film's composition, with solid C favoured", "225 to 275 °C": "unlimited growth, off the film's composition, with solid C favoured; the precursor by itself deposits more if its residues can form MoC", "300 to 325 °C": "unlimited growth, off the film's composition, with solid C favoured; the precursor by itself deposits more if its residues can form Mo2C", "350 to 375 °C": "growth, off the film's composition, with solid C favoured; the deposit rises steeply with a longer dose of Mo(N(CH3)2)4, to several layers; the precursor by itself deposits more if its residues can form Mo2C", "400 to 625 °C": "growth, off the film's composition, with solid C favoured; the deposit rises steeply with a longer dose of Mo(N(CH3)2)4, to several layers; the precursor by itself deposits more if its residues can form MoC", "650 °C": "unlimited growth, off the film's composition, with solid C favoured; the precursor by itself deposits more if its residues can form MoC"}}, "one_simulated_cycle": {"about": "Cycle 11 of rev-vdW-DF2's simulation at 375 °C, on each nm². Only the largest amounts are given.", "doses": [{"dose": "Mo(N(CH3)2)4", "gases_given_off_less_taken_up": {"CH3NCH2(g)": 28, "H2(g)": 15, "Mo(N(CH3)2)4(g)": -7.2, "HCN(g)": 0.17}, "left_after_its_purge": {"C2*": 6.7, "Si*": 2.6, "C*": 0.053}, "change_in_solids": {"MoSi2(s)": 5.5, "Mo5Si3(s)": 0.32}}, {"dose": "SiH2I2", "gases_given_off_less_taken_up": {"SiH2I2(g)": -2200, "H2(g)": 2200, "SiI2(g)": 2100, "SiI4(g)": 14, "I2(g)": 0.43, "C2H2(g)": 0.084, "I(g)": 0.031}, "left_after_its_purge": {"Si*": 15, "C2*": 6.6, "C*": 0.057}, "change_in_solids": {"MoSi2(s)": 1.6, "Mo5Si3(s)": -0.32}}]}, "simulated_window_up_to_400_°C": {"rev-vdW-DF2": "none", "r²SCAN+rVV10": "none", "optB88-vdW": "none", "RPBE": "none", "agreement": "No functional has one.", "rev-vdW-DF2, if every adsorbate crowds every other": "none", "rev-vdW-DF2, if a metal atom can join or leave the film with one halogen, as at a kink": "none", "self-limited growth, without the window's other conditions": {"rev-vdW-DF2": "none", "r²SCAN+rVV10": "none", "optB88-vdW": "275 to 300 °C", "RPBE": "none"}}}